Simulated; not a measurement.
{"formula": "MgPt6Sb", "space_group": "Fm-3m", "property": "Mössbauer parameters", "of": {"nucleus": "121Sb"}, "method": {"name": "r²SCAN", "program": "dft", "known_error": "In our tests its isomer shifts missed 16 measured ones by 0.5 mm/s on average, and its quadrupole couplings missed 83 measured ones of various elements, three of them Sb's, by 10% in the median."}, "notes": ["The parameters are for atoms at rest. Velocities are for the γ ray of 37.13 keV.", "The isomer shift is against InSb, from the density at the nucleus by a straight line that is fitted to the measured shifts of 16 sites. In our tests that line put InSb itself at +0.47 mm/s, and not at zero. How well it ranks similar crystals hasn't been tested.", "The values leave out spin–orbit coupling."], "caution": "The crystal's structure or ground state is in some doubt; see the notes after the results.", "values": {"sites": {"Sb": {"isomer_shift_mm_per_s": 1.21, "quadrupole_coupling_mm_per_s": 0}}}, "structure": {"cell": {"a": 7.973}, "sites": [["Mg", "4a", 0, 0, 0], ["Pt", "24d", 0, 0.25, 0.25], ["Sb", "4b", 0.5, 0.5, 0.5]], "relaxed_in": "r²SCAN", "starting_structure": "a calculated one, made by putting other elements into a structure from the Materials Project or the Crystallography Open Database and relaxing it with the learned potential PET-OMat"}, "ground_state": {"method": "r²SCAN", "program": "dft", "energy_above_hull_meV_per_atom": 42, "magnetic_order": "none"}, "notes_on_the_results": {"notes": ["By Löwdin's projections, Sb's valence shell holds 1.64 s and 3.01 p electrons. These counts move charge from anions to cations, so they compare only between sites with like neighbours, and to about 0.03 electron. In a few test crystals an s electron was worth about −19 mm/s of shift, and a p electron +1.", "The remaining notes are on the crystal's structure and ground state.", "Another structure of this formula, one from Alexandria in space group P4/mmm, lies 14 meV per atom below the crystal."]}, "run_times": {"this_property": ["r²SCAN single point with electric field gradients, 2 runs (8 atoms): 11 s (11×11×11 k-mesh) and 19 s (15×15×15 k-mesh) on 4 vCPUs (AMD EPYC).", "r²SCAN single point (8 atoms, 9×9×9 k-mesh): 11 s on 4 vCPUs (AMD EPYC).", "Together these used 2.7 vCPU-minutes."]}}